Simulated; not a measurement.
{"material": "amorphous Al₀.₇Ca₀.₃O₁.₃₅ on 4H-SiC", "family": "amorphous insulators on GaN and silicon carbide", "design": {"channel": "4H-SiC", "host": "Al", "guest": "Ca", "share": 0.3, "nitrogen": 0}, "what": "one periodic stack of amorphous Al₀.₇Ca₀.₃O₁.₃₅ and 4H-SiC(0001), with two interfaces", "formula": "Al34Ca14C120H24O77Si120", "method": "Quenched from the melt with the learned potential PET-MAD, and partly relaxed in r²SCAN with the channel's inner planes held. The barriers use this stack's line-up, HSE06 edges for the channel, and dielectric-dependent PBE0 edges for the vibrating glass. The channel is two mirrored halves, whose backs are capped with hydrogen and face each other across a gap.", "check_against_measurements": {"summary": "Barriers for holes were compared with 18 photoemission values from three groups, mostly of simple oxides on GaN. A change of insulator within one group's values was 0.63 eV off, against 1.03 eV for predicting no change, but among the metal oxides alone it was hardly better than predicting no change. Barriers for electrons failed the same check (1.6 eV off, no better than no change), and oxynitrides, the interface's own dipole and the other properties are unchecked.", "properties": {"barrier for holes": {"bar": "missed, with an error in a change of 0.63 eV, where 0.5 was allowed and predicting no change gives 1.03", "least_change_taken_as_resolved": "0.65 eV"}}, "failed": {"barrier for electrons": "an error in a change of 1.63 eV, against a bar of 0.50 and 1.60 for predicting no change"}}, "known_limit": "Against 12 measured cases on GaN and SiC, ten of this method's conduction edges were within about 0.8 eV, as often high as low. MgO's was about 3 eV too low, and that of an oxide of Al and Ti 1.5 eV too high. So a change in the barrier for electrons between insulators was no better than predicting none.", "caveats": ["By our own rule, a cell is partly crystallised if its cations' strongest Bragg peak is over half a perfect crystal's. Glassy ones have 0.15 to 0.4 of it, and some lie between.", "The hybrid's gaps of these glasses can miss those of real films by about 2 eV either way. Silica's is 9.9 eV against a measured 8.9 (Afanas'ev and Stesmans, 2000), and MgO's barriers on GaN are 2.3 eV for holes and 0.1 for electrons, against a measured 1.2 and 2.8 (Supardan and colleagues, 2019)."], "against_photoemission": "This very pair wasn't compared. In the check's Al₂O₃ on 4H-SiC, the insulator's conduction edge over the channel's valence edge is 0.82 eV below one group's measured value, and the barrier for holes is 0.71 eV above one group's measured value. This design may miss by another amount.", "quench_ps": 13.8, "partly_crystallised": false, "strongest_bragg_peak_of_the_cations": 0.202, "barriers_ev": {"electrons": 0.769, "holes": 2.966}, "r2scan_gap_at_one_k_point_ev": 2.989, "largest_force_left_ev_angstrom": 0.035, "structure_from_learned_potential": {"lattice_angstrom": [[9.228, 5.328, 0.0], [-9.228, 5.328, 0.0], [0.0, 0.0, 47.186]], "sites_fractional": [["Si", 0.0001, 0.5071, 0.5818], ["Si", 0.1631, 0.8359, 0.5796], ["Si", 0.9998, 0.0024, 0.5819], ["Si", 0.1643, 0.3372, 0.5814], ["Si", 0.3341, 0.6775, 0.5801], ["Si", 0.3347, 0.1707, 0.579], ["Si", 0.494, 0.5017, 0.5791], ["Si", 0.667, 0.8418, 0.583], ["Si", 0.5028, 0.0093, 0.5816], ["Si", 0.6679, 0.3392, 0.5786], ["Si", 0.8237, 0.6633, 0.5818], ["Si", 0.8323, 0.1683, 0.5814], ["C", 0.1653, 0.6712, 0.5671], ["C", 0.3326, 0.0013, 0.5673], ["C", 0.1654, 0.1697, 0.5678], ["C", 0.33, 0.5052, 0.5675], ["C", 0.5032, 0.8424, 0.568], ["C", 0.4996, 0.3376, 0.5663], ["C", 0.6622, 0.671, 0.5684], ["C", 0.8346, 0.002, 0.568], ["C", 0.667, 0.1716, 0.5671], ["C", 0.8336, 0.5046, 0.5671], ["C", 0.9939, 0.8324, 0.5682], ["C", 0.9987, 0.338, 0.5687], ["Si", 0.1662, 0.6673, 0.5272], ["Si", 0.3334, 0.9996, 0.5272], ["Si", 0.1657, 0.1669, 0.5276], ["Si", 0.3325, 0.5008, 0.5273], ["Si", 0.5012, 0.8354, 0.5278], ["Si", 0.4998, 0.334, 0.5267], ["Si", 0.6662, 0.6681, 0.5278], ["Si", 0.8336, 1.0, 0.5279], ["Si", 0.6667, 0.1671, 0.5273], ["Si", 0.8339, 0.501, 0.5273], ["Si", 0.9983, 0.8328, 0.5277], ["Si", 0.9996, 0.3341, 0.528], ["C", 0.1667, 0.5, 0.5142], ["C", 0.3333, 0.8333, 0.5142], ["C", 0.1667, 1.0, 0.5142], ["C", 0.3333, 0.3333, 0.5142], ["C", 0.5, 0.6667, 0.5142], ["C", 0.5, 0.1667, 0.5142], ["C", 0.6667, 0.5, 0.5142], ["C", 0.8333, 0.8333, 0.5142], ["C", 0.6667, 1.0, 0.5142], ["C", 0.8333, 0.3333, 0.5142], ["C", 0.0, 0.6667, 0.5142], ["C", 0.0, 0.1667, 0.5142], ["Si", 0.1667, 0.5, 0.4741], ["Si", 0.3333, 0.8333, 0.4741], ["Si", 0.1667, 1.0, 0.4741], ["Si", 0.3333, 0.3333, 0.4741], ["Si", 0.5, 0.6667, 0.4741], ["Si", 0.5, 0.1667, 0.4741], ["Si", 0.6667, 0.5, 0.4741], ["Si", 0.8333, 0.8333, 0.4741], ["Si", 0.6667, 1.0, 0.4741], ["Si", 0.8333, 0.3333, 0.4741], ["Si", 0.0, 0.6667, 0.4741], ["Si", 0.0, 0.1667, 0.4741], ["C", 0.1667, 0.6667, 0.4607], ["C", 0.3333, 0.0, 0.4607], ["C", 0.1667, 0.1667, 0.4607], ["C", 0.3333, 0.5, 0.4607], ["C", 0.5, 0.8333, 0.4607], ["C", 0.5, 0.3333, 0.4607], ["C", 0.6667, 0.6667, 0.4607], ["C", 0.8333, 0.0, 0.4607], ["C", 0.6667, 0.1667, 0.4607], ["C", 0.8333, 0.5, 0.4607], ["C", 0.0, 0.8333, 0.4607], ["C", 0.0, 0.3333, 0.4607], ["Si", 0.1667, 0.6667, 0.4207], ["Si", 0.3333, 0.0, 0.4207], ["Si", 0.1667, 0.1667, 0.4207], ["Si", 0.3333, 0.5, 0.4207], ["Si", 0.5, 0.8333, 0.4207], ["Si", 0.5, 0.3333, 0.4207], ["Si", 0.6667, 0.6667, 0.4207], ["Si", 0.8333, 0.0, 0.4207], ["Si", 0.6667, 0.1667, 0.4207], ["Si", 0.8333, 0.5, 0.4207], ["Si", 0.0, 0.8333, 0.4207], ["Si", 0.0, 0.3333, 0.4207], ["C", 1.0, 0.5, 0.4075], ["C", 0.1667, 0.8333, 0.4075], ["C", 0.0, 0.0, 0.4075], ["C", 0.1667, 0.3333, 0.4075], ["C", 0.3333, 0.6667, 0.4075], ["C", 0.3333, 0.1667, 0.4075], ["C", 0.5, 0.5, 0.4075], ["C", 0.6667, 0.8333, 0.4075], ["C", 0.5, 1.0, 0.4075], ["C", 0.6667, 0.3333, 0.4075], ["C", 0.8333, 0.6667, 0.4075], ["C", 0.8333, 0.1667, 0.4075], ["Si", 1.0, 0.5, 0.3673], ["Si", 0.1667, 0.8333, 0.3673], ["Si", 0.0, 0.0, 0.3673], ["Si", 0.1667, 0.3333, 0.3673], ["Si", 0.3333, 0.6667, 0.3673], ["Si", 0.3333, 0.1667, 0.3673], ["Si", 0.5, 0.5, 0.3673], ["Si", 0.6667, 0.8333, 0.3673], ["Si", 0.5, 1.0, 0.3673], ["Si", 0.6667, 0.3333, 0.3673], ["Si", 0.8333, 0.6667, 0.3673], ["Si", 0.8333, 0.1667, 0.3673], ["C", 0.1667, 0.6667, 0.354], ["C", 0.3333, 0.0, 0.354], ["C", 0.1667, 0.1667, 0.354], ["C", 0.3333, 0.5, 0.354], ["C", 0.5, 0.8333, 0.354], ["C", 0.5, 0.3333, 0.354], ["C", 0.6667, 0.6667, 0.354], ["C", 0.8333, 0.0, 0.354], ["C", 0.6667, 0.1667, 0.354], ["C", 0.8333, 0.5, 0.354], ["C", 0.0, 0.8333, 0.354], ["C", 0.0, 0.3333, 0.354], ["H", 0.1667, 0.6667, 0.3313], ["H", 0.3333, 0.0, 0.3313], ["H", 0.1667, 0.1667, 0.3313], ["H", 0.3333, 0.5, 0.3313], ["H", 0.5, 0.8333, 0.3313], ["H", 0.5, 0.3333, 0.3313], ["H", 0.6667, 0.6667, 0.3313], ["H", 0.8333, 0.0, 0.3313], ["H", 0.6667, 0.1667, 0.3313], ["H", 0.8333, 0.5, 0.3313], ["H", 0.0, 0.8333, 0.3313], ["H", 0.0, 0.3333, 0.3313], ["Si", 0.0003, 0.4987, 0.0012], ["Si", 0.1647, 0.8345, 0.9969], ["Si", 0.9927, 0.9999, 0.998], ["Si", 0.1635, 0.3297, 0.0011], ["Si", 0.3334, 0.6629, 0.998], ["Si", 0.3282, 0.1632, 0.998], ["Si", 0.4996, 0.4973, 0.0015], ["Si", 0.6646, 0.8301, 0.0012], ["Si", 0.5037, 0.9979, 0.9975], ["Si", 0.6674, 0.3347, 0.0004], ["Si", 0.8307, 0.6685, 0.0014], ["Si", 0.8334, 0.1708, 0.0014], ["C", 0.167, 0.6676, 0.0117], ["C", 0.334, 0.9984, 0.0112], ["C", 0.1632, 0.1627, 0.0128], ["C", 0.3323, 0.4975, 0.0133], ["C", 0.4979, 0.8308, 0.0126], ["C", 0.4979, 0.3294, 0.0128], ["C", 0.6653, 0.6651, 0.0147], ["C", 0.8295, 0.0005, 0.0134], ["C", 0.665, 0.1674, 0.0131], ["C", 0.8339, 0.5016, 0.0134], ["C", 0.9987, 0.8347, 0.0122], ["C", 0.0, 0.3345, 0.0146], ["Si", 0.1672, 0.6675, 0.0526], ["Si", 0.3334, 0.9995, 0.0521], ["Si", 0.1661, 0.1654, 0.0529], ["Si", 0.3331, 0.4999, 0.0533], ["Si", 0.4991, 0.8331, 0.0529], ["Si", 0.4991, 0.3318, 0.0532], ["Si", 0.6666, 0.6666, 0.0541], ["Si", 0.8329, 0.0002, 0.0533], ["Si", 0.6656, 0.1663, 0.0533], ["Si", 0.8336, 0.5004, 0.0537], ["Si", 0.0004, 0.8342, 0.0527], ["Si", 0.0002, 0.3337, 0.0541], ["C", 0.1667, 0.5, 0.0666], ["C", 0.3333, 0.8333, 0.0666], ["C", 0.1667, 1.0, 0.0666], ["C", 0.3333, 0.3333, 0.0666], ["C", 0.5, 0.6667, 0.0666], ["C", 0.5, 0.1667, 0.0666], ["C", 0.6667, 0.5, 0.0666], ["C", 0.8333, 0.8333, 0.0666], ["C", 0.6667, 1.0, 0.0666], ["C", 0.8333, 0.3333, 0.0666], ["C", 0.0, 0.6667, 0.0666], ["C", 0.0, 0.1667, 0.0666], ["Si", 0.1667, 0.5, 0.1067], ["Si", 0.3333, 0.8333, 0.1067], ["Si", 0.1667, 1.0, 0.1067], ["Si", 0.3333, 0.3333, 0.1067], ["Si", 0.5, 0.6667, 0.1067], ["Si", 0.5, 0.1667, 0.1067], ["Si", 0.6667, 0.5, 0.1067], ["Si", 0.8333, 0.8333, 0.1067], ["Si", 0.6667, 1.0, 0.1067], ["Si", 0.8333, 0.3333, 0.1067], ["Si", 0.0, 0.6667, 0.1067], ["Si", 0.0, 0.1667, 0.1067], ["C", 0.1667, 0.6667, 0.1201], ["C", 0.3333, 0.0, 0.1201], ["C", 0.1667, 0.1667, 0.1201], ["C", 0.3333, 0.5, 0.1201], ["C", 0.5, 0.8333, 0.1201], ["C", 0.5, 0.3333, 0.1201], ["C", 0.6667, 0.6667, 0.1201], ["C", 0.8333, 0.0, 0.1201], ["C", 0.6667, 0.1667, 0.1201], ["C", 0.8333, 0.5, 0.1201], ["C", 0.0, 0.8333, 0.1201], ["C", 0.0, 0.3333, 0.1201], ["Si", 0.1667, 0.6667, 0.1601], ["Si", 0.3333, 0.0, 0.1601], ["Si", 0.1667, 0.1667, 0.1601], ["Si", 0.3333, 0.5, 0.1601], ["Si", 0.5, 0.8333, 0.1601], ["Si", 0.5, 0.3333, 0.1601], ["Si", 0.6667, 0.6667, 0.1601], ["Si", 0.8333, 0.0, 0.1601], ["Si", 0.6667, 0.1667, 0.1601], ["Si", 0.8333, 0.5, 0.1601], ["Si", 0.0, 0.8333, 0.1601], ["Si", 0.0, 0.3333, 0.1601], ["C", 1.0, 0.5, 0.1733], ["C", 0.1667, 0.8333, 0.1733], ["C", 0.0, 0.0, 0.1733], ["C", 0.1667, 0.3333, 0.1733], ["C", 0.3333, 0.6667, 0.1733], ["C", 0.3333, 0.1667, 0.1733], ["C", 0.5, 0.5, 0.1733], ["C", 0.6667, 0.8333, 0.1733], ["C", 0.5, 1.0, 0.1733], ["C", 0.6667, 0.3333, 0.1733], ["C", 0.8333, 0.6667, 0.1733], ["C", 0.8333, 0.1667, 0.1733], ["Si", 1.0, 0.5, 0.2134], ["Si", 0.1667, 0.8333, 0.2134], ["Si", 0.0, 0.0, 0.2134], ["Si", 0.1667, 0.3333, 0.2134], ["Si", 0.3333, 0.6667, 0.2134], ["Si", 0.3333, 0.1667, 0.2134], ["Si", 0.5, 0.5, 0.2134], ["Si", 0.6667, 0.8333, 0.2134], ["Si", 0.5, 1.0, 0.2134], ["Si", 0.6667, 0.3333, 0.2134], ["Si", 0.8333, 0.6667, 0.2134], ["Si", 0.8333, 0.1667, 0.2134], ["C", 0.1667, 0.6667, 0.2268], ["C", 0.3333, 0.0, 0.2268], ["C", 0.1667, 0.1667, 0.2268], ["C", 0.3333, 0.5, 0.2268], ["C", 0.5, 0.8333, 0.2268], ["C", 0.5, 0.3333, 0.2268], ["C", 0.6667, 0.6667, 0.2268], ["C", 0.8333, 0.0, 0.2268], ["C", 0.6667, 0.1667, 0.2268], ["C", 0.8333, 0.5, 0.2268], ["C", 0.0, 0.8333, 0.2268], ["C", 0.0, 0.3333, 0.2268], ["H", 0.1667, 0.6667, 0.2495], ["H", 0.3333, 0.0, 0.2495], ["H", 0.1667, 0.1667, 0.2495], ["H", 0.3333, 0.5, 0.2495], ["H", 0.5, 0.8333, 0.2495], ["H", 0.5, 0.3333, 0.2495], ["H", 0.6667, 0.6667, 0.2495], ["H", 0.8333, 0.0, 0.2495], ["H", 0.6667, 0.1667, 0.2495], ["H", 0.8333, 0.5, 0.2495], ["H", 0.0, 0.8333, 0.2495], ["H", 0.0, 0.3333, 0.2495], ["O", 0.4447, 0.1433, 0.7068], ["O", 0.973, 0.9968, 0.964], ["O", 0.7651, 0.348, 0.7078], ["O", 0.0061, 0.5335, 0.6159], ["Ca", 0.8712, 0.3514, 0.8459], ["O", 0.5869, 0.6454, 0.9151], ["Al", 0.3706, 0.7525, 0.649], ["Al", 0.7935, 0.1556, 0.6876], ["O", 0.9501, 0.675, 0.7976], ["O", 0.8868, 0.5657, 0.9171], ["O", 0.4213, 0.9219, 0.8716], ["O", 0.6711, 0.8586, 0.618], ["O", 0.0428, 0.8575, 0.8865], ["O", 0.7868, 0.8392, 0.7849], ["Al", 0.8145, 0.8584, 0.8219], ["O", 0.077, 0.3462, 0.8609], ["Al", 0.1864, 0.021, 0.6301], ["Al", 0.596, 0.6521, 0.7315], ["O", 0.3384, 0.1605, 0.6134], ["O", 0.2232, 0.0691, 0.6648], ["O", 0.4659, 0.1974, 0.8956], ["O", 0.5195, 0.8915, 0.6666], ["O", 0.2424, 0.1892, 0.7137], ["Al", 0.2683, 0.7549, 0.8638], ["Ca", 0.5635, 0.652, 0.8667], ["O", 0.2143, 0.2442, 0.9036], ["O", 0.8657, 0.5633, 0.8569], ["Al", 0.0012, 0.3145, 0.9462], ["Al", 0.4649, 0.5502, 0.6838], ["Ca", 0.0814, 0.1768, 0.681], ["O", 0.8266, 0.029, 0.6675], ["O", 0.9528, 0.6805, 0.6671], ["O", 0.8201, 0.1525, 0.6149], ["Al", 0.1016, 0.7267, 0.6921], ["O", 0.9638, 0.2743, 0.7027], ["O", 0.8086, 0.6508, 0.9653], ["Al", 0.3745, 0.2302, 0.6817], ["O", 0.1842, 0.8157, 0.8377], ["O", 0.335, 0.6956, 0.6139], ["Al", 0.6554, 0.653, 0.785], ["Ca", 0.9456, 0.806, 0.7553], ["O", 0.8459, 0.1918, 0.967], ["O", 0.1385, 0.6674, 0.8887], ["O", 0.5045, 0.6218, 0.7646], ["O", 0.3316, 0.6503, 0.9638], ["O", 0.0757, 0.5224, 0.8207], ["O", 0.2798, 0.0376, 0.7578], ["O", 0.1477, 0.3261, 0.9667], ["Al", 0.116, 0.9304, 0.8525], ["O", 0.7173, 0.5568, 0.7636], ["O", 0.6685, 0.8121, 0.9665], ["O", 0.3417, 0.6519, 0.849], ["O", 0.1534, 0.8447, 0.6157], ["Ca", 0.8193, 0.818, 0.6512], ["O", 0.5904, 0.166, 0.8395], ["Al", 0.9713, 0.664, 0.8866], ["Ca", 0.5073, 0.1737, 0.9407], ["Al", 0.6137, 0.1977, 0.7237], ["Al", 0.7789, 0.4319, 0.7694], ["O", 0.1556, 0.8345, 0.9624], ["O", 0.4817, 0.4851, 0.6146], ["Ca", 0.3387, 0.468, 0.9368], ["Al", 0.8381, 0.5107, 0.9508], ["O", 0.5149, 0.5055, 0.9669], ["O", 0.6904, 0.8709, 0.8433], ["O", 0.248, 0.7616, 0.7814], ["Al", 0.5162, 0.8847, 0.7051], ["O", 0.5375, 0.3132, 0.6585], ["Ca", 0.523, 0.9075, 0.8269], ["O", 0.9324, 0.4378, 0.7562], ["O", 0.6613, 0.3495, 0.6136], ["O", 0.4479, 0.2788, 0.8012], ["O", 0.5031, 0.0309, 0.7903], ["O", 0.2865, 0.1064, 0.8547], ["O", 0.0906, 0.582, 0.7111], ["O", 0.9828, 0.4841, 0.9649], ["O", 0.4921, 0.7046, 0.7091], ["O", 0.6165, 0.2663, 0.7583], ["O", 0.5196, 0.0333, 0.6168], ["Al", 0.3615, 0.9347, 0.7664], ["O", 0.6598, 0.0616, 0.7144], ["Al", 0.3651, 0.3287, 0.8258], ["Ca", 0.2773, 0.6345, 0.7466], ["O", 0.7755, 0.745, 0.7205], ["Al", 0.5693, 0.2116, 0.8027], ["Al", 0.5806, 0.1999, 0.6379], ["O", 0.1748, 0.345, 0.616], ["Al", 0.4536, 0.0947, 0.865], ["O", 0.6277, 0.5951, 0.663], ["Al", 0.0592, 0.6809, 0.6378], ["Al", 0.3452, 0.2497, 0.8816], ["Al", 0.8126, 0.5704, 0.8223], ["Al", 0.6953, 0.0179, 0.6396], ["O", 0.1289, 0.4414, 0.9203], ["O", 0.694, 0.1694, 0.6592], ["O", 0.4283, 0.3995, 0.8595], ["O", 0.9918, 0.9373, 0.8311], ["Al", 0.0826, 0.2987, 0.8957], ["O", 0.747, 0.3894, 0.8067], ["O", 0.2644, 0.3974, 0.8127], ["Ca", 0.4111, 0.3075, 0.7534], ["O", 0.687, 0.6333, 0.8218], ["Ca", 0.1712, 0.6649, 0.9353], ["Ca", 0.7482, 0.546, 0.6975], ["Ca", 0.7399, 0.0018, 0.9386], ["Al", 0.6522, 0.6589, 0.949], ["Al", 0.2571, 0.0342, 0.7212], ["O", 0.7937, 0.6395, 0.6164], ["O", 0.0178, 0.9975, 0.6171], ["Al", 0.6275, 0.4825, 0.6347], ["O", 0.6855, 0.3541, 0.9648], ["O", 0.2122, 0.7461, 0.6618], ["Al", 0.1981, 0.4777, 0.8358], ["O", 0.3655, 0.5937, 0.6591], ["O", 0.5114, 0.4769, 0.7141], ["O", 0.9244, 0.1873, 0.9154], ["O", 0.3233, 0.1627, 0.9633], ["O", 0.3271, 0.3617, 0.6688], ["Al", 0.9461, 0.4106, 0.7204], ["Ca", 0.1239, 0.0029, 0.9335], ["Al", 0.1148, 0.6919, 0.8078], ["O", 0.5307, 0.0055, 0.9631], ["O", 0.3946, 0.8723, 0.7326], ["O", 0.1142, 0.8618, 0.7141], ["Al", 0.3248, 0.4473, 0.6364]]}, "structure_after_r2scan": {"lattice_angstrom": [[9.228, 5.328, 0.0], [-9.228, 5.328, 0.0], [0.0, 0.0, 47.186]], "sites_fractional": [["Si", 0.0011, 0.5048, 0.5817], ["Si", 0.1648, 0.8337, 0.5797], ["Si", 0.0022, 0.0007, 0.5821], ["Si", 0.1653, 0.3351, 0.5815], ["Si", 0.3352, 0.6748, 0.5803], ["Si", 0.3353, 0.1692, 0.5792], ["Si", 0.4953, 0.499, 0.5792], ["Si", 0.6682, 0.8389, 0.5826], ["Si", 0.5036, 0.0069, 0.5817], ["Si", 0.6691, 0.3363, 0.5784], ["Si", 0.8251, 0.6608, 0.5815], ["Si", 0.8335, 0.166, 0.5814], ["C", 0.1668, 0.6693, 0.5671], ["C", 0.3336, 0.0001, 0.5675], ["C", 0.1664, 0.1684, 0.5678], ["C", 0.3314, 0.5032, 0.5677], ["C", 0.5037, 0.8401, 0.5681], ["C", 0.5009, 0.3356, 0.5664], ["C", 0.6631, 0.6686, 0.5684], ["C", 0.8362, 0.0003, 0.5681], ["C", 0.668, 0.1692, 0.5671], ["C", 0.8346, 0.5021, 0.567], ["C", 0.9955, 0.8306, 0.5684], ["C", 0.9994, 0.3358, 0.5688], ["Si", 0.1665, 0.667, 0.5273], ["Si", 0.3336, 0.9994, 0.5274], ["Si", 0.1658, 0.1667, 0.5276], ["Si", 0.3328, 0.5005, 0.5275], ["Si", 0.5012, 0.8351, 0.5278], ["Si", 0.4999, 0.3335, 0.5268], ["Si", 0.6661, 0.6676, 0.5278], ["Si", 0.8341, 0.9997, 0.528], ["Si", 0.6669, 0.1667, 0.5273], ["Si", 0.834, 0.5005, 0.5273], ["Si", 0.9984, 0.8324, 0.5278], ["Si", 0.9997, 0.3337, 0.5281], ["C", 0.1667, 0.5, 0.5142], ["C", 0.3333, 0.8333, 0.5142], ["C", 0.1667, 1.0, 0.5142], ["C", 0.3333, 0.3333, 0.5142], ["C", 0.5, 0.6667, 0.5142], ["C", 0.5, 0.1667, 0.5142], ["C", 0.6667, 0.5, 0.5142], ["C", 0.8333, 0.8333, 0.5142], ["C", 0.6667, 1.0, 0.5142], ["C", 0.8333, 0.3333, 0.5142], ["C", 0.0, 0.6667, 0.5142], ["C", 0.0, 0.1667, 0.5142], ["Si", 0.1667, 0.5, 0.4741], ["Si", 0.3333, 0.8333, 0.4741], ["Si", 0.1667, 1.0, 0.4741], ["Si", 0.3333, 0.3333, 0.4741], ["Si", 0.5, 0.6667, 0.4741], ["Si", 0.5, 0.1667, 0.4741], ["Si", 0.6667, 0.5, 0.4741], ["Si", 0.8333, 0.8333, 0.4741], ["Si", 0.6667, 1.0, 0.4741], ["Si", 0.8333, 0.3333, 0.4741], ["Si", 0.0, 0.6667, 0.4741], ["Si", 0.0, 0.1667, 0.4741], ["C", 0.1667, 0.6667, 0.4607], ["C", 0.3333, 0.0, 0.4607], ["C", 0.1667, 0.1667, 0.4607], ["C", 0.3333, 0.5, 0.4607], ["C", 0.5, 0.8333, 0.4607], ["C", 0.5, 0.3333, 0.4607], ["C", 0.6667, 0.6667, 0.4607], ["C", 0.8333, 0.0, 0.4607], ["C", 0.6667, 0.1667, 0.4607], ["C", 0.8333, 0.5, 0.4607], ["C", 0.0, 0.8333, 0.4607], ["C", 0.0, 0.3333, 0.4607], ["Si", 0.1667, 0.6667, 0.4207], ["Si", 0.3333, 0.0, 0.4207], ["Si", 0.1667, 0.1667, 0.4207], ["Si", 0.3333, 0.5, 0.4207], ["Si", 0.5, 0.8333, 0.4207], ["Si", 0.5, 0.3333, 0.4207], ["Si", 0.6667, 0.6667, 0.4207], ["Si", 0.8333, 0.0, 0.4207], ["Si", 0.6667, 0.1667, 0.4207], ["Si", 0.8333, 0.5, 0.4207], ["Si", 0.0, 0.8333, 0.4207], ["Si", 0.0, 0.3333, 0.4207], ["C", 1.0, 0.5, 0.4075], ["C", 0.1667, 0.8333, 0.4075], ["C", 0.0, 0.0, 0.4075], ["C", 0.1667, 0.3333, 0.4075], ["C", 0.3333, 0.6667, 0.4075], ["C", 0.3333, 0.1667, 0.4075], ["C", 0.5, 0.5, 0.4075], ["C", 0.6667, 0.8333, 0.4075], ["C", 0.5, 1.0, 0.4075], ["C", 0.6667, 0.3333, 0.4075], ["C", 0.8333, 0.6667, 0.4075], ["C", 0.8333, 0.1667, 0.4075], ["Si", 1.0, 0.5, 0.3673], ["Si", 0.1667, 0.8333, 0.3673], ["Si", 0.0, 0.0, 0.3673], ["Si", 0.1667, 0.3333, 0.3673], ["Si", 0.3333, 0.6667, 0.3673], ["Si", 0.3333, 0.1667, 0.3673], ["Si", 0.5, 0.5, 0.3673], ["Si", 0.6667, 0.8333, 0.3673], ["Si", 0.5, 1.0, 0.3673], ["Si", 0.6667, 0.3333, 0.3673], ["Si", 0.8333, 0.6667, 0.3673], ["Si", 0.8333, 0.1667, 0.3673], ["C", 0.1667, 0.6667, 0.354], ["C", 0.3333, 0.0, 0.354], ["C", 0.1667, 0.1667, 0.354], ["C", 0.3333, 0.5, 0.354], ["C", 0.5, 0.8333, 0.354], ["C", 0.5, 0.3333, 0.354], ["C", 0.6667, 0.6667, 0.354], ["C", 0.8333, 0.0, 0.354], ["C", 0.6667, 0.1667, 0.354], ["C", 0.8333, 0.5, 0.354], ["C", 0.0, 0.8333, 0.354], ["C", 0.0, 0.3333, 0.354], ["H", 0.1667, 0.6667, 0.3313], ["H", 0.3333, 0.0, 0.3313], ["H", 0.1667, 0.1667, 0.3313], ["H", 0.3333, 0.5, 0.3313], ["H", 0.5, 0.8333, 0.3313], ["H", 0.5, 0.3333, 0.3313], ["H", 0.6667, 0.6667, 0.3313], ["H", 0.8333, 0.0, 0.3313], ["H", 0.6667, 0.1667, 0.3313], ["H", 0.8333, 0.5, 0.3313], ["H", 0.0, 0.8333, 0.3313], ["H", 0.0, 0.3333, 0.3313], ["Si", 0.0016, 0.497, 0.0014], ["Si", 0.1659, 0.8324, 0.9973], ["Si", 0.994, 0.9982, 0.9982], ["Si", 0.1646, 0.3281, 0.0014], ["Si", 0.3345, 0.6614, 0.9982], ["Si", 0.3295, 0.1619, 0.9984], ["Si", 0.5004, 0.4958, 0.0019], ["Si", 0.6653, 0.8282, 0.0012], ["Si", 0.5046, 0.9966, 0.998], ["Si", 0.6687, 0.3339, 0.0004], ["Si", 0.8321, 0.667, 0.0015], ["Si", 0.8343, 0.1694, 0.0014], ["C", 0.1679, 0.6659, 0.0119], ["C", 0.3347, 0.997, 0.0114], ["C", 0.1642, 0.1615, 0.013], ["C", 0.3331, 0.4961, 0.0135], ["C", 0.4989, 0.8294, 0.0127], ["C", 0.499, 0.3283, 0.013], ["C", 0.6665, 0.6638, 0.0148], ["C", 0.8302, 0.9991, 0.0132], ["C", 0.6662, 0.1666, 0.0132], ["C", 0.8353, 0.5006, 0.0134], ["C", 0.9997, 0.8332, 0.0122], ["C", 0.0009, 0.333, 0.0147], ["Si", 0.1673, 0.667, 0.0526], ["Si", 0.3335, 0.9992, 0.0522], ["Si", 0.1662, 0.1651, 0.053], ["Si", 0.3332, 0.4995, 0.0533], ["Si", 0.4993, 0.8327, 0.0529], ["Si", 0.4993, 0.3315, 0.0532], ["Si", 0.6668, 0.6665, 0.0541], ["Si", 0.8328, 0.9999, 0.0533], ["Si", 0.6658, 0.1663, 0.0532], ["Si", 0.8338, 0.5002, 0.0537], ["Si", 0.0004, 0.8338, 0.0527], ["Si", 0.0003, 0.3334, 0.0541], ["C", 0.1667, 0.5, 0.0666], ["C", 0.3333, 0.8333, 0.0666], ["C", 0.1667, 1.0, 0.0666], ["C", 0.3333, 0.3333, 0.0666], ["C", 0.5, 0.6667, 0.0666], ["C", 0.5, 0.1667, 0.0666], ["C", 0.6667, 0.5, 0.0666], ["C", 0.8333, 0.8333, 0.0666], ["C", 0.6667, 1.0, 0.0666], ["C", 0.8333, 0.3333, 0.0666], ["C", 0.0, 0.6667, 0.0666], ["C", 0.0, 0.1667, 0.0666], ["Si", 0.1667, 0.5, 0.1067], ["Si", 0.3333, 0.8333, 0.1067], ["Si", 0.1667, 1.0, 0.1067], ["Si", 0.3333, 0.3333, 0.1067], ["Si", 0.5, 0.6667, 0.1067], ["Si", 0.5, 0.1667, 0.1067], ["Si", 0.6667, 0.5, 0.1067], ["Si", 0.8333, 0.8333, 0.1067], ["Si", 0.6667, 1.0, 0.1067], ["Si", 0.8333, 0.3333, 0.1067], ["Si", 0.0, 0.6667, 0.1067], ["Si", 0.0, 0.1667, 0.1067], ["C", 0.1667, 0.6667, 0.1201], ["C", 0.3333, 0.0, 0.1201], ["C", 0.1667, 0.1667, 0.1201], ["C", 0.3333, 0.5, 0.1201], ["C", 0.5, 0.8333, 0.1201], ["C", 0.5, 0.3333, 0.1201], ["C", 0.6667, 0.6667, 0.1201], ["C", 0.8333, 0.0, 0.1201], ["C", 0.6667, 0.1667, 0.1201], ["C", 0.8333, 0.5, 0.1201], ["C", 0.0, 0.8333, 0.1201], ["C", 0.0, 0.3333, 0.1201], ["Si", 0.1667, 0.6667, 0.1601], ["Si", 0.3333, 0.0, 0.1601], ["Si", 0.1667, 0.1667, 0.1601], ["Si", 0.3333, 0.5, 0.1601], ["Si", 0.5, 0.8333, 0.1601], ["Si", 0.5, 0.3333, 0.1601], ["Si", 0.6667, 0.6667, 0.1601], ["Si", 0.8333, 0.0, 0.1601], ["Si", 0.6667, 0.1667, 0.1601], ["Si", 0.8333, 0.5, 0.1601], ["Si", 0.0, 0.8333, 0.1601], ["Si", 0.0, 0.3333, 0.1601], ["C", 1.0, 0.5, 0.1733], ["C", 0.1667, 0.8333, 0.1733], ["C", 0.0, 0.0, 0.1733], ["C", 0.1667, 0.3333, 0.1733], ["C", 0.3333, 0.6667, 0.1733], ["C", 0.3333, 0.1667, 0.1733], ["C", 0.5, 0.5, 0.1733], ["C", 0.6667, 0.8333, 0.1733], ["C", 0.5, 1.0, 0.1733], ["C", 0.6667, 0.3333, 0.1733], ["C", 0.8333, 0.6667, 0.1733], ["C", 0.8333, 0.1667, 0.1733], ["Si", 1.0, 0.5, 0.2134], ["Si", 0.1667, 0.8333, 0.2134], ["Si", 0.0, 0.0, 0.2134], ["Si", 0.1667, 0.3333, 0.2134], ["Si", 0.3333, 0.6667, 0.2134], ["Si", 0.3333, 0.1667, 0.2134], ["Si", 0.5, 0.5, 0.2134], ["Si", 0.6667, 0.8333, 0.2134], ["Si", 0.5, 1.0, 0.2134], ["Si", 0.6667, 0.3333, 0.2134], ["Si", 0.8333, 0.6667, 0.2134], ["Si", 0.8333, 0.1667, 0.2134], ["C", 0.1667, 0.6667, 0.2268], ["C", 0.3333, 0.0, 0.2268], ["C", 0.1667, 0.1667, 0.2268], ["C", 0.3333, 0.5, 0.2268], ["C", 0.5, 0.8333, 0.2268], ["C", 0.5, 0.3333, 0.2268], ["C", 0.6667, 0.6667, 0.2268], ["C", 0.8333, 0.0, 0.2268], ["C", 0.6667, 0.1667, 0.2268], ["C", 0.8333, 0.5, 0.2268], ["C", 0.0, 0.8333, 0.2268], ["C", 0.0, 0.3333, 0.2268], ["H", 0.1667, 0.6667, 0.2495], ["H", 0.3333, 0.0, 0.2495], ["H", 0.1667, 0.1667, 0.2495], ["H", 0.3333, 0.5, 0.2495], ["H", 0.5, 0.8333, 0.2495], ["H", 0.5, 0.3333, 0.2495], ["H", 0.6667, 0.6667, 0.2495], ["H", 0.8333, 0.0, 0.2495], ["H", 0.6667, 0.1667, 0.2495], ["H", 0.8333, 0.5, 0.2495], ["H", 0.0, 0.8333, 0.2495], ["H", 0.0, 0.3333, 0.2495], ["O", 0.4556, 0.1322, 0.7073], ["O", 0.9758, 0.9942, 0.9641], ["O", 0.7732, 0.3357, 0.7087], ["O", 0.0082, 0.5298, 0.6158], ["Ca", 0.8849, 0.3328, 0.8454], ["O", 0.5896, 0.6336, 0.9154], ["Al", 0.3784, 0.7427, 0.649], ["Al", 0.8032, 0.1444, 0.6873], ["O", 0.9602, 0.6527, 0.7972], ["O", 0.8945, 0.5622, 0.9172], ["O", 0.4281, 0.9055, 0.8707], ["O", 0.6739, 0.8528, 0.6177], ["O", 0.0522, 0.8445, 0.8843], ["O", 0.7849, 0.8115, 0.7846], ["Al", 0.82, 0.8324, 0.8213], ["O", 0.0862, 0.3301, 0.8613], ["Al", 0.192, 0.0174, 0.6304], ["Al", 0.6018, 0.6306, 0.7313], ["O", 0.3381, 0.1604, 0.6135], ["O", 0.2326, 0.0599, 0.6654], ["O", 0.4603, 0.1704, 0.8957], ["O", 0.5286, 0.8789, 0.6669], ["O", 0.2539, 0.1793, 0.715], ["Al", 0.2765, 0.7364, 0.8633], ["Ca", 0.5716, 0.6296, 0.867], ["O", 0.218, 0.2306, 0.9044], ["O", 0.8792, 0.544, 0.8566], ["Al", 0.0038, 0.3089, 0.9463], ["Al", 0.4725, 0.5384, 0.6833], ["Ca", 0.0909, 0.1627, 0.6822], ["O", 0.8344, 0.019, 0.6671], ["O", 0.9635, 0.678, 0.6669], ["O", 0.8205, 0.1483, 0.6149], ["Al", 0.1102, 0.721, 0.692], ["O", 0.9736, 0.2635, 0.7022], ["O", 0.8112, 0.6483, 0.9653], ["Al", 0.385, 0.2224, 0.6826], ["O", 0.1943, 0.7979, 0.8367], ["O", 0.3365, 0.6916, 0.6141], ["Al", 0.6591, 0.6241, 0.7852], ["Ca", 0.9492, 0.7847, 0.7558], ["O", 0.8476, 0.1901, 0.9669], ["O", 0.1489, 0.6562, 0.8888], ["O", 0.5076, 0.5877, 0.7644], ["O", 0.3332, 0.6468, 0.9641], ["O", 0.0906, 0.5038, 0.8203], ["O", 0.301, 0.0275, 0.7586], ["O", 0.1497, 0.3232, 0.9671], ["Al", 0.1244, 0.9132, 0.8503], ["O", 0.7237, 0.5294, 0.7646], ["O", 0.6688, 0.8081, 0.9665], ["O", 0.351, 0.6318, 0.8493], ["O", 0.1584, 0.8415, 0.616], ["Ca", 0.8248, 0.8101, 0.6496], ["O", 0.6016, 0.1493, 0.8398], ["Al", 0.9817, 0.6518, 0.886], ["Ca", 0.51, 0.1709, 0.9413], ["Al", 0.6235, 0.1821, 0.7241], ["Al", 0.7938, 0.4114, 0.7696], ["O", 0.1571, 0.8297, 0.9627], ["O", 0.4834, 0.478, 0.6148], ["Ca", 0.3417, 0.4635, 0.9374], ["Al", 0.8421, 0.5089, 0.9509], ["O", 0.5164, 0.5029, 0.9673], ["O", 0.7011, 0.8479, 0.8436], ["O", 0.2585, 0.743, 0.7807], ["Al", 0.5278, 0.871, 0.7051], ["O", 0.5469, 0.3066, 0.6591], ["Ca", 0.5378, 0.8915, 0.828], ["O", 0.9483, 0.4201, 0.7562], ["O", 0.6649, 0.344, 0.6137], ["O", 0.4634, 0.2621, 0.8021], ["O", 0.5155, 0.0092, 0.7911], ["O", 0.2941, 0.0978, 0.8522], ["O", 0.0941, 0.5728, 0.7108], ["O", 0.9856, 0.4823, 0.9651], ["O", 0.5029, 0.6899, 0.7093], ["O", 0.6304, 0.2439, 0.7594], ["O", 0.5216, 0.0298, 0.6171], ["Al", 0.3754, 0.9177, 0.7666], ["O", 0.6717, 0.048, 0.7145], ["Al", 0.3652, 0.2891, 0.8274], ["Ca", 0.2801, 0.6165, 0.7452], ["O", 0.7826, 0.7211, 0.7217], ["Al", 0.5822, 0.1922, 0.8021], ["Al", 0.5913, 0.1954, 0.6381], ["O", 0.1755, 0.3409, 0.6161], ["Al", 0.4612, 0.0789, 0.8644], ["O", 0.6355, 0.5876, 0.6628], ["Al", 0.071, 0.6776, 0.6378], ["Al", 0.3468, 0.2319, 0.8823], ["Al", 0.824, 0.5482, 0.8221], ["Al", 0.7015, 0.0103, 0.6394], ["O", 0.1323, 0.4326, 0.9203], ["O", 0.6992, 0.159, 0.6599], ["O", 0.4355, 0.3796, 0.8601], ["O", 0.0005, 0.9168, 0.8284], ["Al", 0.0876, 0.2873, 0.8964], ["O", 0.7622, 0.3681, 0.8069], ["O", 0.2686, 0.3633, 0.814], ["Ca", 0.4275, 0.2992, 0.7549], ["O", 0.6992, 0.6118, 0.822], ["Ca", 0.1742, 0.6598, 0.9358], ["Ca", 0.7562, 0.5303, 0.6956], ["Ca", 0.7417, 0.9986, 0.9393], ["Al", 0.6542, 0.6546, 0.9495], ["Al", 0.2697, 0.0248, 0.7224], ["O", 0.7942, 0.634, 0.616], ["O", 0.0231, 0.9945, 0.6173], ["Al", 0.6316, 0.4765, 0.634], ["O", 0.6878, 0.3534, 0.9648], ["O", 0.2213, 0.7382, 0.6622], ["Al", 0.2103, 0.4559, 0.8357], ["O", 0.3713, 0.5828, 0.6592], ["O", 0.519, 0.459, 0.7129], ["O", 0.9271, 0.1802, 0.9157], ["O", 0.3262, 0.1606, 0.9637], ["O", 0.3325, 0.35, 0.6689], ["Al", 0.9556, 0.3987, 0.7199], ["Ca", 0.1289, 0.9969, 0.9348], ["Al", 0.1262, 0.6714, 0.8071], ["O", 0.5319, 0.004, 0.9637], ["O", 0.4072, 0.856, 0.7328], ["O", 0.1254, 0.853, 0.7153], ["Al", 0.3257, 0.4342, 0.6366]]}, "definitions": "The barrier for holes is the channel's valence edge less the insulator's, and that for electrons is the insulator's conduction edge less the channel's. By our own rule, the glass's valence edge passes over one filled level for every 20 anions, which in oxides usually puts it 0.2 to 0.7 eV under the highest, and with nitrogen can put it further. Its conduction edge passes over up to as many empty levels that are spread over fewer than ten atoms.", "run_times": ["r²SCAN and HSE06 on the channel's crystal (8 atoms): 8 s on 16 vCPUs (Intel Xeon).", "melt, quench and vibrations of the glass with PET-MAD, 6 runs (120 atoms): 1,281 to 2,503 s each on 4 vCPUs (AMD EPYC, Intel Xeon).", "r²SCAN relaxation of the glass in the DFT code, 6 runs (120 atoms): 113 to 518 s each on 16 vCPUs (AMD EPYC, Intel Xeon).", "levels of the glass in the DFT code, once with HSE06 and twice with dielectric-dependent PBE0, 6 runs (120 atoms): 210 to 281 s each on 16 vCPUs (AMD EPYC).", "melt and quench of the insulator on the channel with PET-MAD, 10 runs (293 atoms): 1,197 to 1,893 s each on 16 vCPUs (AMD EPYC).", "r²SCAN relaxation of the stack in the DFT code, 10 runs (389 atoms): 230 to 676 s each on 16 vCPUs (Intel Xeon)."]}